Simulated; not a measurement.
{"material": "amorphous Y₀.₆P₀.₄O₁.₉ on GaN", "family": "amorphous insulators on GaN and silicon carbide", "design": {"channel": "GaN", "host": "Y", "guest": "P", "share": 0.4, "nitrogen": 0}, "what": "one periodic stack of amorphous Y₀.₆P₀.₄O₁.₉ and GaN(0001), with two interfaces", "formula": "Ga120Y23H18N120O81P15", "method": "Quenched from the melt with the learned potential PET-MAD, and partly relaxed in r²SCAN with the channel's inner planes held. The barriers use this stack's line-up, HSE06 edges for the channel, and dielectric-dependent PBE0 edges for the vibrating glass. The channel is two mirrored halves, whose backs are capped with hydrogen and face each other across a gap.", "check_against_measurements": {"summary": "Barriers for holes were compared with 18 photoemission values from three groups, mostly of simple oxides on GaN. A change of insulator within one group's values was 0.63 eV off, against 1.03 eV for predicting no change, but among the metal oxides alone it was hardly better than predicting no change. Barriers for electrons failed the same check (1.6 eV off, no better than no change), and oxynitrides, the interface's own dipole and the other properties are unchecked.", "properties": {"barrier for holes": {"bar": "missed, with an error in a change of 0.63 eV, where 0.5 was allowed and predicting no change gives 1.03", "least_change_taken_as_resolved": "0.65 eV"}}, "failed": {"barrier for electrons": "an error in a change of 1.63 eV, against a bar of 0.50 and 1.60 for predicting no change"}}, "known_limit": "Against 12 measured cases on GaN and SiC, ten of this method's conduction edges were within about 0.8 eV, as often high as low. MgO's was about 3 eV too low, and that of an oxide of Al and Ti 1.5 eV too high. So a change in the barrier for electrons between insulators was no better than predicting none.", "caveats": ["By our own rule, a cell is partly crystallised if its cations' strongest Bragg peak is over half a perfect crystal's. Glassy ones have 0.15 to 0.4 of it, and some lie between.", "The hybrid's gaps of these glasses can miss those of real films by about 2 eV either way. Silica's is 9.9 eV against a measured 8.9 (Afanas'ev and Stesmans, 2000), and MgO's barriers on GaN are 2.3 eV for holes and 0.1 for electrons, against a measured 1.2 and 2.8 (Supardan and colleagues, 2019)."], "quench_ps": 13.8, "partly_crystallised": false, "strongest_bragg_peak_of_the_cations": 0.307, "barriers_ev": {"electrons": 3.101, "holes": 1.2}, "r2scan_gap_at_one_k_point_ev": 2.216, "largest_force_left_ev_angstrom": 0.114, "structure_from_learned_potential": {"lattice_angstrom": [[9.567, 5.524, 0.0], [-9.567, 5.524, 0.0], [0.0, 0.0, 46.127]], "sites_fractional": [["Ga", 0.9996, 0.5013, 0.6048], ["Ga", 0.167, 0.8357, 0.6083], ["Ga", 0.9945, 0.0047, 0.6085], ["Ga", 0.1645, 0.3371, 0.606], ["Ga", 0.3341, 0.6696, 0.6053], ["Ga", 0.3314, 0.1669, 0.6113], ["Ga", 0.4912, 0.495, 0.6047], ["Ga", 0.6585, 0.8244, 0.6136], ["Ga", 0.507, 0.0085, 0.6116], ["Ga", 0.6634, 0.3417, 0.6093], ["Ga", 0.8346, 0.6681, 0.6047], ["Ga", 0.8336, 0.1703, 0.6075], ["N", 0.1669, 0.6714, 0.5937], ["N", 0.3341, 0.0002, 0.5962], ["N", 0.1643, 0.1674, 0.5953], ["N", 0.3304, 0.5019, 0.5914], ["N", 0.5032, 0.839, 0.5959], ["N", 0.4922, 0.329, 0.5935], ["N", 0.6644, 0.6641, 0.5949], ["N", 0.8233, 0.9945, 0.5959], ["N", 0.6703, 0.1766, 0.5949], ["N", 0.8325, 0.5014, 0.5929], ["N", 0.0016, 0.84, 0.595], ["N", 0.9995, 0.3367, 0.5926], ["Ga", 0.1672, 0.6679, 0.5513], ["Ga", 0.3345, 0.0006, 0.5531], ["Ga", 0.1674, 0.1666, 0.5525], ["Ga", 0.3328, 0.5001, 0.5503], ["Ga", 0.5022, 0.8357, 0.553], ["Ga", 0.4988, 0.3317, 0.5518], ["Ga", 0.666, 0.6673, 0.552], ["Ga", 0.8311, 0.9984, 0.5529], ["Ga", 0.6669, 0.168, 0.5526], ["Ga", 0.832, 0.4988, 0.5511], ["Ga", 0.0012, 0.8352, 0.5518], ["Ga", 0.9998, 0.3333, 0.5509], ["N", 0.0, 0.5, 0.5381], ["N", 0.1667, 0.8333, 0.5381], ["N", 0.0, 0.0, 0.5381], ["N", 0.1667, 0.3333, 0.5381], ["N", 0.3333, 0.6667, 0.5381], ["N", 0.3333, 0.1667, 0.5381], ["N", 0.5, 0.5, 0.5381], ["N", 0.6667, 0.8333, 0.5381], ["N", 0.5, 0.0, 0.5381], ["N", 0.6667, 0.3333, 0.5381], ["N", 0.8333, 0.6667, 0.5381], ["N", 0.8333, 0.1667, 0.5381], ["Ga", 0.0, 0.5, 0.4957], ["Ga", 0.1667, 0.8333, 0.4957], ["Ga", 0.0, 0.0, 0.4957], ["Ga", 0.1667, 0.3333, 0.4957], ["Ga", 0.3333, 0.6667, 0.4957], ["Ga", 0.3333, 0.1667, 0.4957], ["Ga", 0.5, 0.5, 0.4957], ["Ga", 0.6667, 0.8333, 0.4957], ["Ga", 0.5, 0.0, 0.4957], ["Ga", 0.6667, 0.3333, 0.4957], ["Ga", 0.8333, 0.6667, 0.4957], ["Ga", 0.8333, 0.1667, 0.4957], ["N", 0.1667, 0.6667, 0.4818], ["N", 0.3333, 1.0, 0.4818], ["N", 0.1667, 0.1667, 0.4818], ["N", 0.3333, 0.5, 0.4818], ["N", 0.5, 0.8333, 0.4818], ["N", 0.5, 0.3333, 0.4818], ["N", 0.6667, 0.6667, 0.4818], ["N", 0.8333, 1.0, 0.4818], ["N", 0.6667, 0.1667, 0.4818], ["N", 0.8333, 0.5, 0.4818], ["N", 0.0, 0.8333, 0.4818], ["N", 1.0, 0.3333, 0.4818], ["Ga", 0.1667, 0.6667, 0.4393], ["Ga", 0.3333, 1.0, 0.4393], ["Ga", 0.1667, 0.1667, 0.4393], ["Ga", 0.3333, 0.5, 0.4393], ["Ga", 0.5, 0.8333, 0.4393], ["Ga", 0.5, 0.3333, 0.4393], ["Ga", 0.6667, 0.6667, 0.4393], ["Ga", 0.8333, 1.0, 0.4393], ["Ga", 0.6667, 0.1667, 0.4393], ["Ga", 0.8333, 0.5, 0.4393], ["Ga", 0.0, 0.8333, 0.4393], ["Ga", 1.0, 0.3333, 0.4393], ["N", 0.0, 0.5, 0.4255], ["N", 0.1667, 0.8333, 0.4255], ["N", 0.0, 0.0, 0.4255], ["N", 0.1667, 0.3333, 0.4255], ["N", 0.3333, 0.6667, 0.4255], ["N", 0.3333, 0.1667, 0.4255], ["N", 0.5, 0.5, 0.4255], ["N", 0.6667, 0.8333, 0.4255], ["N", 0.5, 0.0, 0.4255], ["N", 0.6667, 0.3333, 0.4255], ["N", 0.8333, 0.6667, 0.4255], ["N", 0.8333, 0.1667, 0.4255], ["Ga", 0.0, 0.5, 0.383], ["Ga", 0.1667, 0.8333, 0.383], ["Ga", 0.0, 0.0, 0.383], ["Ga", 0.1667, 0.3333, 0.383], ["Ga", 0.3333, 0.6667, 0.383], ["Ga", 0.3333, 0.1667, 0.383], ["Ga", 0.5, 0.5, 0.383], ["Ga", 0.6667, 0.8333, 0.383], ["Ga", 0.5, 0.0, 0.383], ["Ga", 0.6667, 0.3333, 0.383], ["Ga", 0.8333, 0.6667, 0.383], ["Ga", 0.8333, 0.1667, 0.383], ["N", 0.1667, 0.6667, 0.3692], ["N", 0.3333, 1.0, 0.3692], ["N", 0.1667, 0.1667, 0.3692], ["N", 0.3333, 0.5, 0.3692], ["N", 0.5, 0.8333, 0.3692], ["N", 0.5, 0.3333, 0.3692], ["N", 0.6667, 0.6667, 0.3692], ["N", 0.8333, 1.0, 0.3692], ["N", 0.6667, 0.1667, 0.3692], ["N", 0.8333, 0.5, 0.3692], ["N", 0.0, 0.8333, 0.3692], ["N", 1.0, 0.3333, 0.3692], ["H", 0.3333, 1.0, 0.3471], ["H", 0.1667, 0.1667, 0.3471], ["H", 0.3333, 0.5, 0.3471], ["H", 0.5, 0.8333, 0.3471], ["H", 0.6667, 0.6667, 0.3471], ["H", 0.6667, 0.1667, 0.3471], ["H", 0.8333, 0.5, 0.3471], ["H", 0.0, 0.8333, 0.3471], ["H", 1.0, 0.3333, 0.3471], ["Ga", 0.0035, 0.4964, 0.0002], ["Ga", 0.1743, 0.8383, 0.9977], ["Ga", 0.0029, 0.9975, 0.0003], ["Ga", 0.1658, 0.3309, 0.0005], ["Ga", 0.3421, 0.6686, 0.0018], ["Ga", 0.3355, 0.1723, 0.0023], ["Ga", 0.4991, 0.502, 0.9976], ["Ga", 0.671, 0.835, 1.0], ["Ga", 0.509, 0.0002, 0.0029], ["Ga", 0.6579, 0.3219, 0.0006], ["Ga", 0.8315, 0.653, 0.9921], ["Ga", 0.838, 0.1668, 0.0051], ["N", 0.1715, 0.6701, 0.0132], ["N", 0.3409, 0.0049, 0.0133], ["N", 0.1658, 0.1644, 0.0153], ["N", 0.3326, 0.4963, 0.0138], ["N", 0.5079, 0.8352, 0.0157], ["N", 0.4997, 0.3388, 0.0147], ["N", 0.6719, 0.6672, 0.0108], ["N", 0.8373, 0.9969, 0.0146], ["N", 0.6704, 0.1658, 0.0163], ["N", 0.8312, 0.4924, 0.012], ["N", 0.9986, 0.8253, 0.0105], ["N", 0.0038, 0.3318, 0.0156], ["Ga", 0.1673, 0.6675, 0.0557], ["Ga", 0.3336, 0.0001, 0.0563], ["Ga", 0.1661, 0.1665, 0.0569], ["Ga", 0.3337, 0.499, 0.0561], ["Ga", 0.5014, 0.8334, 0.0573], ["Ga", 0.5001, 0.3349, 0.0565], ["Ga", 0.6682, 0.6663, 0.0545], ["Ga", 0.8338, 0.9985, 0.0569], ["Ga", 0.6668, 0.1673, 0.0577], ["Ga", 0.8331, 0.4999, 0.0549], ["Ga", 0.9989, 0.8305, 0.0545], ["Ga", 0.0015, 0.3342, 0.0573], ["N", 0.0, 0.5, 0.0702], ["N", 0.1667, 0.8333, 0.0702], ["N", 0.0, 0.0, 0.0702], ["N", 0.1667, 0.3333, 0.0702], ["N", 0.3333, 0.6667, 0.0702], ["N", 0.3333, 0.1667, 0.0702], ["N", 0.5, 0.5, 0.0702], ["N", 0.6667, 0.8333, 0.0702], ["N", 0.5, 0.0, 0.0702], ["N", 0.6667, 0.3333, 0.0702], ["N", 0.8333, 0.6667, 0.0702], ["N", 0.8333, 0.1667, 0.0702], ["Ga", 0.0, 0.5, 0.1126], ["Ga", 0.1667, 0.8333, 0.1126], ["Ga", 0.0, 0.0, 0.1126], ["Ga", 0.1667, 0.3333, 0.1126], ["Ga", 0.3333, 0.6667, 0.1126], ["Ga", 0.3333, 0.1667, 0.1126], ["Ga", 0.5, 0.5, 0.1126], ["Ga", 0.6667, 0.8333, 0.1126], ["Ga", 0.5, 0.0, 0.1126], ["Ga", 0.6667, 0.3333, 0.1126], ["Ga", 0.8333, 0.6667, 0.1126], ["Ga", 0.8333, 0.1667, 0.1126], ["N", 0.1667, 0.6667, 0.1265], ["N", 0.3333, 1.0, 0.1265], ["N", 0.1667, 0.1667, 0.1265], ["N", 0.3333, 0.5, 0.1265], ["N", 0.5, 0.8333, 0.1265], ["N", 0.5, 0.3333, 0.1265], ["N", 0.6667, 0.6667, 0.1265], ["N", 0.8333, 1.0, 0.1265], ["N", 0.6667, 0.1667, 0.1265], ["N", 0.8333, 0.5, 0.1265], ["N", 0.0, 0.8333, 0.1265], ["N", 1.0, 0.3333, 0.1265], ["Ga", 0.1667, 0.6667, 0.1689], ["Ga", 0.3333, 1.0, 0.1689], ["Ga", 0.1667, 0.1667, 0.1689], ["Ga", 0.3333, 0.5, 0.1689], ["Ga", 0.5, 0.8333, 0.1689], ["Ga", 0.5, 0.3333, 0.1689], ["Ga", 0.6667, 0.6667, 0.1689], ["Ga", 0.8333, 1.0, 0.1689], ["Ga", 0.6667, 0.1667, 0.1689], ["Ga", 0.8333, 0.5, 0.1689], ["Ga", 0.0, 0.8333, 0.1689], ["Ga", 1.0, 0.3333, 0.1689], ["N", 0.0, 0.5, 0.1828], ["N", 0.1667, 0.8333, 0.1828], ["N", 0.0, 0.0, 0.1828], ["N", 0.1667, 0.3333, 0.1828], ["N", 0.3333, 0.6667, 0.1828], ["N", 0.3333, 0.1667, 0.1828], ["N", 0.5, 0.5, 0.1828], ["N", 0.6667, 0.8333, 0.1828], ["N", 0.5, 0.0, 0.1828], ["N", 0.6667, 0.3333, 0.1828], ["N", 0.8333, 0.6667, 0.1828], ["N", 0.8333, 0.1667, 0.1828], ["Ga", 0.0, 0.5, 0.2252], ["Ga", 0.1667, 0.8333, 0.2252], ["Ga", 0.0, 0.0, 0.2252], ["Ga", 0.1667, 0.3333, 0.2252], ["Ga", 0.3333, 0.6667, 0.2252], ["Ga", 0.3333, 0.1667, 0.2252], ["Ga", 0.5, 0.5, 0.2252], ["Ga", 0.6667, 0.8333, 0.2252], ["Ga", 0.5, 0.0, 0.2252], ["Ga", 0.6667, 0.3333, 0.2252], ["Ga", 0.8333, 0.6667, 0.2252], ["Ga", 0.8333, 0.1667, 0.2252], ["N", 0.1667, 0.6667, 0.2391], ["N", 0.3333, 1.0, 0.2391], ["N", 0.1667, 0.1667, 0.2391], ["N", 0.3333, 0.5, 0.2391], ["N", 0.5, 0.8333, 0.2391], ["N", 0.5, 0.3333, 0.2391], ["N", 0.6667, 0.6667, 0.2391], ["N", 0.8333, 1.0, 0.2391], ["N", 0.6667, 0.1667, 0.2391], ["N", 0.8333, 0.5, 0.2391], ["N", 0.0, 0.8333, 0.2391], ["N", 1.0, 0.3333, 0.2391], ["H", 0.3333, 1.0, 0.2612], ["H", 0.1667, 0.1667, 0.2612], ["H", 0.3333, 0.5, 0.2612], ["H", 0.5, 0.8333, 0.2612], ["H", 0.6667, 0.6667, 0.2612], ["H", 0.6667, 0.1667, 0.2612], ["H", 0.8333, 0.5, 0.2612], ["H", 0.0, 0.8333, 0.2612], ["H", 1.0, 0.3333, 0.2612], ["O", 0.8097, 0.5996, 0.9535], ["P", 0.4579, 0.8835, 0.8807], ["O", 0.5177, 0.7463, 0.7432], ["O", 0.191, 0.3768, 0.6454], ["O", 0.7798, 0.3518, 0.6952], ["O", 0.4759, 0.5994, 0.7886], ["O", 0.0485, 0.5579, 0.9103], ["O", 0.7181, 0.0675, 0.9181], ["O", 0.5604, 0.1617, 0.7968], ["O", 0.4606, 0.2184, 0.9047], ["O", 0.6424, 0.3876, 0.6465], ["O", 0.1519, 0.2907, 0.9599], ["Y", 0.5066, 0.6677, 0.9278], ["Y", 0.2116, 0.6709, 0.9407], ["Y", 0.1746, 0.3641, 0.721], ["O", 0.3068, 0.5855, 0.9096], ["O", 0.161, 0.2462, 0.8376], ["O", 0.5025, 0.5066, 0.9577], ["P", 0.925, 0.2662, 0.7765], ["P", 0.9906, 0.6536, 0.6578], ["O", 0.4545, 0.4172, 0.8602], ["Y", 0.6489, 0.9784, 0.7693], ["O", 0.2665, 0.5634, 0.7593], ["Y", 0.2836, 0.3829, 0.8029], ["O", 0.2876, 0.542, 0.8323], ["O", 0.2234, 0.8644, 0.959], ["Y", 0.1717, 0.5351, 0.873], ["Y", 0.8912, 0.5084, 0.8248], ["P", 0.9286, 0.1128, 0.6664], ["O", 0.5506, 0.0547, 0.6491], ["Y", 0.104, 0.6367, 0.7587], ["O", 0.3417, 0.0127, 0.6991], ["P", 0.6024, 0.5346, 0.8656], ["O", 0.7157, 0.4907, 0.8604], ["O", 0.4107, 0.2746, 0.7972], ["O", 0.9122, 0.8027, 0.8882], ["O", 0.6761, 0.8629, 0.8033], ["O", 0.634, 0.6549, 0.8448], ["O", 0.7984, 0.2189, 0.7556], ["Y", 0.9413, 0.1903, 0.8479], ["O", 0.9586, 0.4128, 0.7875], ["O", 0.0432, 0.1901, 0.6891], ["O", 0.3808, 0.8068, 0.693], ["O", 0.8219, 0.1532, 0.9646], ["P", 0.8392, 0.8455, 0.7283], ["O", 0.2982, 0.0093, 0.8026], ["O", 0.3273, 0.1498, 0.6506], ["O", 0.8463, 0.775, 0.7561], ["O", 0.0376, 0.4648, 0.7141], ["O", 0.5237, 0.4117, 0.7002], ["P", 0.3723, 0.9059, 0.7148], ["P", 0.4223, 0.3276, 0.7251], ["O", 0.0428, 0.4804, 0.9629], ["P", 0.4237, 0.1517, 0.8093], ["O", 0.12, 0.797, 0.6514], ["O", 0.8986, 0.9857, 0.8598], ["P", 0.6971, 0.025, 0.9492], ["Y", 0.8946, 0.6049, 0.8987], ["O", 0.5619, 0.0259, 0.8688], ["O", 0.8639, 0.6662, 0.6465], ["O", 0.7878, 0.0239, 0.6794], ["Y", 0.4878, 0.7357, 0.8311], ["Y", 0.5381, 0.2016, 0.6755], ["O", 0.7276, 0.736, 0.7066], ["Y", 0.1623, 0.0403, 0.6838], ["O", 0.5551, 0.0032, 0.9618], ["Y", 0.5987, 0.8495, 0.6956], ["O", 0.391, 0.6914, 0.9638], ["P", 0.4189, 0.673, 0.7683], ["P", 0.3222, 0.5063, 0.6567], ["O", 0.8706, 0.5152, 0.7385], ["Y", 0.6522, 0.58, 0.67], ["Y", 0.4048, 0.061, 0.9389], ["O", 0.9865, 0.0228, 0.6498], ["O", 0.8231, 0.3081, 0.8459], ["O", 0.4134, 0.788, 0.7869], ["O", 0.1283, 0.9767, 0.8625], ["O", 0.6403, 0.7669, 0.6516], ["O", 0.1698, 0.1619, 0.916], ["O", 0.936, 0.8076, 0.8328], ["O", 0.8727, 0.1531, 0.7998], ["O", 0.4935, 0.2538, 0.7388], ["Y", 0.7573, 0.7214, 0.7996], ["O", 0.5731, 0.2489, 0.9651], ["O", 0.3839, 0.8867, 0.9087], ["Y", 0.6776, 0.3442, 0.7664], ["O", 0.5247, 0.9917, 0.7276], ["O", 0.3428, 0.8067, 0.8564], ["O", 0.9987, 0.5319, 0.6449], ["O", 0.0644, 0.6886, 0.7988], ["O", 0.0288, 0.0278, 0.96], ["O", 0.3307, 0.6397, 0.6448], ["Y", 0.6099, 0.4123, 0.9355], ["Y", 0.9314, 0.3336, 0.9257], ["O", 0.2781, 0.2245, 0.7112], ["O", 0.9169, 0.2089, 0.644], ["O", 0.0363, 0.6357, 0.8585], ["O", 0.4488, 0.491, 0.645], ["O", 0.2565, 0.8266, 0.737], ["O", 0.5303, 0.7957, 0.8828], ["O", 0.7823, 0.9459, 0.7354], ["O", 0.7356, 0.5108, 0.7958], ["O", 0.9579, 0.6198, 0.6908], ["O", 0.7645, 0.3744, 0.9099], ["P", 0.9032, 0.4696, 0.7095], ["O", 0.2928, 0.1663, 0.9614], ["Y", 0.2805, 0.2054, 0.8724], ["Y", 0.635, 0.2472, 0.8712], ["Y", 0.1713, 0.8337, 0.8323], ["O", 0.6923, 0.885, 0.9576], ["O", 0.9806, 0.916, 0.7128], ["O", 0.029, 0.3185, 0.8864], ["O", 0.6194, 0.5735, 0.8985], ["P", 0.1571, 0.1613, 0.9484], ["O", 0.4345, 0.1672, 0.8431], ["P", 0.9635, 0.8942, 0.8615], ["O", 0.0617, 0.2833, 0.7635], ["O", 0.3312, 0.5125, 0.6893], ["O", 0.3804, 0.409, 0.7454]]}, "structure_after_r2scan": {"lattice_angstrom": [[9.567, 5.524, 0.0], [-9.567, 5.524, 0.0], [0.0, 0.0, 46.127]], "sites_fractional": [["Ga", 0.9993, 0.5002, 0.6049], ["Ga", 0.1669, 0.8348, 0.6086], ["Ga", 0.9943, 0.0038, 0.6089], ["Ga", 0.1643, 0.3359, 0.6062], ["Ga", 0.3339, 0.6684, 0.6055], ["Ga", 0.331, 0.1655, 0.6114], ["Ga", 0.491, 0.4935, 0.6046], ["Ga", 0.6583, 0.8226, 0.6136], ["Ga", 0.5066, 0.0068, 0.6116], ["Ga", 0.6636, 0.3403, 0.6091], ["Ga", 0.8345, 0.6671, 0.6049], ["Ga", 0.8334, 0.169, 0.6078], ["N", 0.1668, 0.6705, 0.5938], ["N", 0.3336, 0.999, 0.5961], ["N", 0.1639, 0.1666, 0.5954], ["N", 0.3301, 0.5009, 0.5914], ["N", 0.5028, 0.8372, 0.5958], ["N", 0.492, 0.3279, 0.5935], ["N", 0.6644, 0.6625, 0.5948], ["N", 0.8237, 0.994, 0.5959], ["N", 0.6706, 0.1754, 0.5949], ["N", 0.8329, 0.501, 0.5929], ["N", 0.0014, 0.8392, 0.5951], ["N", 0.9995, 0.3358, 0.5928], ["Ga", 0.1672, 0.6679, 0.5515], ["Ga", 0.3344, 0.0004, 0.5532], ["Ga", 0.1673, 0.1666, 0.5527], ["Ga", 0.3327, 0.4999, 0.5504], ["Ga", 0.5021, 0.8355, 0.5531], ["Ga", 0.4986, 0.3315, 0.5519], ["Ga", 0.6661, 0.6672, 0.5521], ["Ga", 0.8311, 0.9983, 0.553], ["Ga", 0.6671, 0.168, 0.5527], ["Ga", 0.8321, 0.4988, 0.5512], ["Ga", 0.0012, 0.8352, 0.552], ["Ga", 0.9999, 0.3332, 0.5511], ["N", 0.0, 0.5, 0.5381], ["N", 0.1667, 0.8333, 0.5381], ["N", 0.0, 0.0, 0.5381], ["N", 0.1667, 0.3333, 0.5381], ["N", 0.3333, 0.6667, 0.5381], ["N", 0.3333, 0.1667, 0.5381], ["N", 0.5, 0.5, 0.5381], ["N", 0.6667, 0.8333, 0.5381], ["N", 0.5, 0.0, 0.5381], ["N", 0.6667, 0.3333, 0.5381], ["N", 0.8333, 0.6667, 0.5381], ["N", 0.8333, 0.1667, 0.5381], ["Ga", 0.0, 0.5, 0.4957], ["Ga", 0.1667, 0.8333, 0.4957], ["Ga", 0.0, 0.0, 0.4957], ["Ga", 0.1667, 0.3333, 0.4957], ["Ga", 0.3333, 0.6667, 0.4957], ["Ga", 0.3333, 0.1667, 0.4957], ["Ga", 0.5, 0.5, 0.4957], ["Ga", 0.6667, 0.8333, 0.4957], ["Ga", 0.5, 0.0, 0.4957], ["Ga", 0.6667, 0.3333, 0.4957], ["Ga", 0.8333, 0.6667, 0.4957], ["Ga", 0.8333, 0.1667, 0.4957], ["N", 0.1667, 0.6667, 0.4818], ["N", 0.3333, 1.0, 0.4818], ["N", 0.1667, 0.1667, 0.4818], ["N", 0.3333, 0.5, 0.4818], ["N", 0.5, 0.8333, 0.4818], ["N", 0.5, 0.3333, 0.4818], ["N", 0.6667, 0.6667, 0.4818], ["N", 0.8333, 1.0, 0.4818], ["N", 0.6667, 0.1667, 0.4818], ["N", 0.8333, 0.5, 0.4818], ["N", 0.0, 0.8333, 0.4818], ["N", 1.0, 0.3333, 0.4818], ["Ga", 0.1667, 0.6667, 0.4393], ["Ga", 0.3333, 1.0, 0.4393], ["Ga", 0.1667, 0.1667, 0.4393], ["Ga", 0.3333, 0.5, 0.4393], ["Ga", 0.5, 0.8333, 0.4393], ["Ga", 0.5, 0.3333, 0.4393], ["Ga", 0.6667, 0.6667, 0.4393], ["Ga", 0.8333, 1.0, 0.4393], ["Ga", 0.6667, 0.1667, 0.4393], ["Ga", 0.8333, 0.5, 0.4393], ["Ga", 0.0, 0.8333, 0.4393], ["Ga", 1.0, 0.3333, 0.4393], ["N", 0.0, 0.5, 0.4255], ["N", 0.1667, 0.8333, 0.4255], ["N", 0.0, 0.0, 0.4255], ["N", 0.1667, 0.3333, 0.4255], ["N", 0.3333, 0.6667, 0.4255], ["N", 0.3333, 0.1667, 0.4255], ["N", 0.5, 0.5, 0.4255], ["N", 0.6667, 0.8333, 0.4255], ["N", 0.5, 0.0, 0.4255], ["N", 0.6667, 0.3333, 0.4255], ["N", 0.8333, 0.6667, 0.4255], ["N", 0.8333, 0.1667, 0.4255], ["Ga", 0.0, 0.5, 0.383], ["Ga", 0.1667, 0.8333, 0.383], ["Ga", 0.0, 0.0, 0.383], ["Ga", 0.1667, 0.3333, 0.383], ["Ga", 0.3333, 0.6667, 0.383], ["Ga", 0.3333, 0.1667, 0.383], ["Ga", 0.5, 0.5, 0.383], ["Ga", 0.6667, 0.8333, 0.383], ["Ga", 0.5, 0.0, 0.383], ["Ga", 0.6667, 0.3333, 0.383], ["Ga", 0.8333, 0.6667, 0.383], ["Ga", 0.8333, 0.1667, 0.383], ["N", 0.1667, 0.6667, 0.3692], ["N", 0.3333, 1.0, 0.3692], ["N", 0.1667, 0.1667, 0.3692], ["N", 0.3333, 0.5, 0.3692], ["N", 0.5, 0.8333, 0.3692], ["N", 0.5, 0.3333, 0.3692], ["N", 0.6667, 0.6667, 0.3692], ["N", 0.8333, 1.0, 0.3692], ["N", 0.6667, 0.1667, 0.3692], ["N", 0.8333, 0.5, 0.3692], ["N", 0.0, 0.8333, 0.3692], ["N", 1.0, 0.3333, 0.3692], ["H", 0.3333, 1.0, 0.3471], ["H", 0.1667, 0.1667, 0.3471], ["H", 0.3333, 0.5, 0.3471], ["H", 0.5, 0.8333, 0.3471], ["H", 0.6667, 0.6667, 0.3471], ["H", 0.6667, 0.1667, 0.3471], ["H", 0.8333, 0.5, 0.3471], ["H", 0.0, 0.8333, 0.3471], ["H", 1.0, 0.3333, 0.3471], ["Ga", 0.0022, 0.4969, 0.0003], ["Ga", 0.1733, 0.8387, 0.998], ["Ga", 0.0018, 0.9972, 0.0006], ["Ga", 0.1649, 0.3308, 0.0005], ["Ga", 0.3404, 0.6685, 0.0014], ["Ga", 0.3345, 0.1727, 0.0024], ["Ga", 0.4981, 0.5023, 0.9975], ["Ga", 0.6695, 0.8353, 0.9998], ["Ga", 0.5073, 0.0001, 0.0032], ["Ga", 0.6574, 0.3226, 0.0003], ["Ga", 0.8285, 0.6521, 0.9929], ["Ga", 0.8367, 0.1671, 0.0046], ["N", 0.1707, 0.6703, 0.0134], ["N", 0.3402, 0.0058, 0.0136], ["N", 0.1651, 0.1646, 0.0154], ["N", 0.3315, 0.4965, 0.0137], ["N", 0.5065, 0.8347, 0.0156], ["N", 0.4993, 0.3391, 0.0146], ["N", 0.67, 0.6679, 0.0111], ["N", 0.8363, 0.9975, 0.0144], ["N", 0.6696, 0.1662, 0.0162], ["N", 0.8302, 0.4922, 0.0124], ["N", 0.9976, 0.8255, 0.0108], ["N", 0.0028, 0.3315, 0.0154], ["Ga", 0.1673, 0.6676, 0.0557], ["Ga", 0.3335, 0.0004, 0.0563], ["Ga", 0.166, 0.1666, 0.057], ["Ga", 0.3335, 0.499, 0.056], ["Ga", 0.5012, 0.8332, 0.0572], ["Ga", 0.5001, 0.335, 0.0564], ["Ga", 0.6679, 0.6665, 0.0546], ["Ga", 0.8336, 0.9986, 0.0567], ["Ga", 0.6668, 0.1675, 0.0576], ["Ga", 0.8328, 0.4997, 0.055], ["Ga", 0.9987, 0.8305, 0.0545], ["Ga", 0.0013, 0.3341, 0.0571], ["N", 0.0, 0.5, 0.0702], ["N", 0.1667, 0.8333, 0.0702], ["N", 0.0, 0.0, 0.0702], ["N", 0.1667, 0.3333, 0.0702], ["N", 0.3333, 0.6667, 0.0702], ["N", 0.3333, 0.1667, 0.0702], ["N", 0.5, 0.5, 0.0702], ["N", 0.6667, 0.8333, 0.0702], ["N", 0.5, 0.0, 0.0702], ["N", 0.6667, 0.3333, 0.0702], ["N", 0.8333, 0.6667, 0.0702], ["N", 0.8333, 0.1667, 0.0702], ["Ga", 0.0, 0.5, 0.1126], ["Ga", 0.1667, 0.8333, 0.1126], ["Ga", 0.0, 0.0, 0.1126], ["Ga", 0.1667, 0.3333, 0.1126], ["Ga", 0.3333, 0.6667, 0.1126], ["Ga", 0.3333, 0.1667, 0.1126], ["Ga", 0.5, 0.5, 0.1126], ["Ga", 0.6667, 0.8333, 0.1126], ["Ga", 0.5, 0.0, 0.1126], ["Ga", 0.6667, 0.3333, 0.1126], ["Ga", 0.8333, 0.6667, 0.1126], ["Ga", 0.8333, 0.1667, 0.1126], ["N", 0.1667, 0.6667, 0.1265], ["N", 0.3333, 1.0, 0.1265], ["N", 0.1667, 0.1667, 0.1265], ["N", 0.3333, 0.5, 0.1265], ["N", 0.5, 0.8333, 0.1265], ["N", 0.5, 0.3333, 0.1265], ["N", 0.6667, 0.6667, 0.1265], ["N", 0.8333, 1.0, 0.1265], ["N", 0.6667, 0.1667, 0.1265], ["N", 0.8333, 0.5, 0.1265], ["N", 0.0, 0.8333, 0.1265], ["N", 1.0, 0.3333, 0.1265], ["Ga", 0.1667, 0.6667, 0.1689], ["Ga", 0.3333, 1.0, 0.1689], ["Ga", 0.1667, 0.1667, 0.1689], ["Ga", 0.3333, 0.5, 0.1689], ["Ga", 0.5, 0.8333, 0.1689], ["Ga", 0.5, 0.3333, 0.1689], ["Ga", 0.6667, 0.6667, 0.1689], ["Ga", 0.8333, 1.0, 0.1689], ["Ga", 0.6667, 0.1667, 0.1689], ["Ga", 0.8333, 0.5, 0.1689], ["Ga", 0.0, 0.8333, 0.1689], ["Ga", 1.0, 0.3333, 0.1689], ["N", 0.0, 0.5, 0.1828], ["N", 0.1667, 0.8333, 0.1828], ["N", 0.0, 0.0, 0.1828], ["N", 0.1667, 0.3333, 0.1828], ["N", 0.3333, 0.6667, 0.1828], ["N", 0.3333, 0.1667, 0.1828], ["N", 0.5, 0.5, 0.1828], ["N", 0.6667, 0.8333, 0.1828], ["N", 0.5, 0.0, 0.1828], ["N", 0.6667, 0.3333, 0.1828], ["N", 0.8333, 0.6667, 0.1828], ["N", 0.8333, 0.1667, 0.1828], ["Ga", 0.0, 0.5, 0.2252], ["Ga", 0.1667, 0.8333, 0.2252], ["Ga", 0.0, 0.0, 0.2252], ["Ga", 0.1667, 0.3333, 0.2252], ["Ga", 0.3333, 0.6667, 0.2252], ["Ga", 0.3333, 0.1667, 0.2252], ["Ga", 0.5, 0.5, 0.2252], ["Ga", 0.6667, 0.8333, 0.2252], ["Ga", 0.5, 0.0, 0.2252], ["Ga", 0.6667, 0.3333, 0.2252], ["Ga", 0.8333, 0.6667, 0.2252], ["Ga", 0.8333, 0.1667, 0.2252], ["N", 0.1667, 0.6667, 0.2391], ["N", 0.3333, 1.0, 0.2391], ["N", 0.1667, 0.1667, 0.2391], ["N", 0.3333, 0.5, 0.2391], ["N", 0.5, 0.8333, 0.2391], ["N", 0.5, 0.3333, 0.2391], ["N", 0.6667, 0.6667, 0.2391], ["N", 0.8333, 1.0, 0.2391], ["N", 0.6667, 0.1667, 0.2391], ["N", 0.8333, 0.5, 0.2391], ["N", 0.0, 0.8333, 0.2391], ["N", 1.0, 0.3333, 0.2391], ["H", 0.3333, 1.0, 0.2612], ["H", 0.1667, 0.1667, 0.2612], ["H", 0.3333, 0.5, 0.2612], ["H", 0.5, 0.8333, 0.2612], ["H", 0.6667, 0.6667, 0.2612], ["H", 0.6667, 0.1667, 0.2612], ["H", 0.8333, 0.5, 0.2612], ["H", 0.0, 0.8333, 0.2612], ["H", 1.0, 0.3333, 0.2612], ["O", 0.7983, 0.5938, 0.9549], ["P", 0.4483, 0.8782, 0.8806], ["O", 0.5143, 0.7392, 0.7431], ["O", 0.1915, 0.3747, 0.6457], ["O", 0.7783, 0.3514, 0.6954], ["O", 0.4714, 0.5949, 0.7889], ["O", 0.0418, 0.5586, 0.9099], ["O", 0.7049, 0.0633, 0.9181], ["O", 0.557, 0.1617, 0.7974], ["O", 0.4546, 0.2154, 0.9044], ["O", 0.6424, 0.3835, 0.6462], ["O", 0.149, 0.2887, 0.9601], ["Y", 0.4969, 0.6633, 0.9273], ["Y", 0.2048, 0.6715, 0.9403], ["Y", 0.1775, 0.3637, 0.7215], ["O", 0.2968, 0.5801, 0.9097], ["O", 0.1516, 0.2425, 0.8397], ["O", 0.4973, 0.5058, 0.9578], ["P", 0.9216, 0.2594, 0.7762], ["P", 0.9899, 0.6521, 0.6579], ["O", 0.4375, 0.4089, 0.8565], ["Y", 0.6437, 0.9706, 0.768], ["O", 0.2632, 0.5557, 0.7584], ["Y", 0.2859, 0.3802, 0.8066], ["O", 0.2823, 0.5429, 0.8328], ["O", 0.223, 0.866, 0.9595], ["Y", 0.1628, 0.5294, 0.8728], ["Y", 0.8817, 0.5003, 0.8231], ["P", 0.9277, 0.1102, 0.6668], ["O", 0.5495, 0.0505, 0.649], ["Y", 0.1039, 0.6324, 0.7586], ["O", 0.3401, 0.0092, 0.6988], ["P", 0.5856, 0.5241, 0.8638], ["O", 0.6981, 0.4795, 0.8588], ["O", 0.3926, 0.2588, 0.7975], ["O", 0.8969, 0.7932, 0.8872], ["O", 0.6694, 0.8592, 0.8029], ["O", 0.6213, 0.6488, 0.8441], ["O", 0.7936, 0.2092, 0.7555], ["Y", 0.9311, 0.1846, 0.8483], ["O", 0.9524, 0.4059, 0.7867], ["O", 0.0421, 0.1877, 0.6893], ["O", 0.38, 0.804, 0.6926], ["O", 0.8172, 0.1522, 0.9642], ["P", 0.8351, 0.8375, 0.7279], ["O", 0.2973, 0.997, 0.8026], ["O", 0.3256, 0.1467, 0.6506], ["O", 0.8419, 0.768, 0.7558], ["O", 0.0372, 0.4614, 0.7136], ["O", 0.5189, 0.3972, 0.6987], ["P", 0.3699, 0.902, 0.7144], ["P", 0.4211, 0.3217, 0.7247], ["O", 0.0376, 0.4818, 0.9629], ["P", 0.4165, 0.143, 0.8093], ["O", 0.1185, 0.7961, 0.6514], ["O", 0.886, 0.978, 0.8591], ["P", 0.6907, 0.0233, 0.9492], ["Y", 0.886, 0.5966, 0.8955], ["O", 0.5524, 0.0181, 0.8677], ["O", 0.8622, 0.6628, 0.6466], ["O", 0.7863, 0.0204, 0.6795], ["Y", 0.4815, 0.7375, 0.8307], ["Y", 0.5364, 0.1979, 0.6754], ["O", 0.7233, 0.7266, 0.7064], ["Y", 0.1598, 0.0371, 0.6842], ["O", 0.5502, 0.002, 0.9625], ["Y", 0.5963, 0.8435, 0.6949], ["O", 0.3847, 0.6913, 0.9633], ["P", 0.4141, 0.6657, 0.7678], ["P", 0.3233, 0.5043, 0.6567], ["O", 0.8722, 0.5132, 0.7385], ["Y", 0.6503, 0.5732, 0.6701], ["Y", 0.4034, 0.0612, 0.9389], ["O", 0.9859, 0.0202, 0.65], ["O", 0.8154, 0.3041, 0.8458], ["O", 0.4048, 0.7796, 0.786], ["O", 0.1147, 0.9681, 0.8619], ["O", 0.6403, 0.7633, 0.6514], ["O", 0.1661, 0.1591, 0.9162], ["O", 0.9229, 0.7988, 0.832], ["O", 0.873, 0.1507, 0.8001], ["O", 0.491, 0.2478, 0.7388], ["Y", 0.7434, 0.7112, 0.7982], ["O", 0.5736, 0.2507, 0.9647], ["O", 0.3784, 0.8853, 0.909], ["Y", 0.6772, 0.3365, 0.7653], ["O", 0.521, 0.9868, 0.7276], ["O", 0.3301, 0.7999, 0.8572], ["O", 0.9988, 0.5309, 0.645], ["O", 0.0564, 0.6813, 0.7981], ["O", 0.0275, 0.026, 0.9604], ["O", 0.3312, 0.6376, 0.6448], ["Y", 0.6049, 0.4127, 0.9351], ["Y", 0.9247, 0.3352, 0.9259], ["O", 0.2739, 0.218, 0.7123], ["O", 0.9163, 0.2065, 0.6442], ["O", 0.025, 0.6258, 0.8573], ["O", 0.4492, 0.4884, 0.6448], ["O", 0.253, 0.8217, 0.7363], ["O", 0.5205, 0.7905, 0.883], ["O", 0.7768, 0.9367, 0.7347], ["O", 0.725, 0.5015, 0.7944], ["O", 0.9592, 0.619, 0.6909], ["O", 0.7572, 0.3725, 0.909], ["P", 0.9036, 0.4678, 0.7094], ["O", 0.2916, 0.1662, 0.9615], ["Y", 0.2719, 0.1956, 0.8725], ["Y", 0.6268, 0.2404, 0.8706], ["Y", 0.1597, 0.8257, 0.8316], ["O", 0.6875, 0.8844, 0.9576], ["O", 0.9759, 0.9087, 0.7123], ["O", 0.0169, 0.3146, 0.8869], ["O", 0.5964, 0.5577, 0.8969], ["P", 0.1549, 0.1597, 0.9486], ["O", 0.4249, 0.1589, 0.8433], ["P", 0.9497, 0.8855, 0.8606], ["O", 0.0563, 0.2768, 0.7626], ["O", 0.335, 0.5116, 0.6892], ["O", 0.3884, 0.4124, 0.744]]}, "definitions": "The barrier for holes is the channel's valence edge less the insulator's, and that for electrons is the insulator's conduction edge less the channel's. By our own rule, the glass's valence edge passes over one filled level for every 20 anions, which in oxides usually puts it 0.2 to 0.7 eV under the highest, and with nitrogen can put it further. Its conduction edge passes over up to as many empty levels that are spread over fewer than ten atoms.", "run_times": ["r²SCAN and HSE06 on the channel's crystal (4 atoms): 11 s on 16 vCPUs (Intel Xeon).", "melt, quench and vibrations of the glass with PET-MAD, 6 runs (104 atoms): 1,890 to 2,633 s each on 4 vCPUs (AMD EPYC).", "r²SCAN relaxation of the glass in the DFT code, 6 runs (104 atoms): 141 to 347 s each on 16 vCPUs (AMD EPYC, Intel Xeon).", "levels of the glass in the DFT code, once with HSE06 and twice with dielectric-dependent PBE0, 6 runs (104 atoms): 183 to 404 s each on 16 vCPUs (AMD EPYC, Intel Xeon).", "melt and quench of the insulator on the channel with PET-MAD, 10 runs (287 atoms): 1,027 to 2,068 s each on 16 vCPUs (AMD EPYC).", "r²SCAN relaxation of the stack in the DFT code, 10 runs (377 atoms): 398 to 692 s each on 16 vCPUs (AMD EPYC, Intel Xeon)."]}